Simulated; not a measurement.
{"formula": "ZnGa4Bi", "space_group": "C2/m", "property": "relaxed structure and formation energy", "method": {"name": "r²SCAN", "program": "dft", "known_error": "On layered and molecular crystals in our tests, it missed measured formation enthalpies by 0.09 eV per atom on average, and without dispersion forces made volumes 4% too large. Its competing phases and elements may have used any of our builds. Put on one zero, their energies agreed within 0.13 meV per atom in nine of ten, but about one magnetic run in fifty ended in another state."}, "notes": ["The values with spin–orbit coupling rest on a further run, with no atom moved. All the others leave it out.", "The hull is built from a list of measured and predicted phases of these elements, in the same method. Most of those were relaxed by a learned potential and then loosely by DFT, which in a few left the potential's cell as it was.", "Without spin–orbit coupling, which lowers free atoms of Tl, Pb, Bi and Po, the cohesive energy is too high.", "The states at the Fermi level are averaged over about 0.1 eV.", "A label such as Ga1 counts that element's sites, in the structure's order.", "The formation energy is relative to hcp Zn, α-Ga and rhombohedral Bi.", "Our list of phases has no other structure of this formula, so none was compared."], "caution": "Some of these results are doubtful; see the notes after them.", "values": {"formation_energy_eV_per_atom": 0.11, "energy_above_hull_meV_per_atom": 119, "cohesive_energy_eV_per_atom": 2.41, "band_gap_eV": 0.0, "states_at_fermi_level_per_eV_per_atom": 0.2, "unenhanced_sommerfeld_coefficient_mJ_per_K2_per_mol_of_atoms": 0.47, "density_g_per_cm3": 7.09, "volume_Å3_per_atom": 21.61, "magnetic_order": "none", "formation_energy_with_spin_orbit_eV_per_atom": 0.119, "band_gap_with_spin_orbit_eV": 0.0, "states_at_fermi_level_with_spin_orbit_per_eV_per_atom": 0.22, "dimensions_of_bonding": 2, "is_polar": false, "nearest_neighbours_Å": {"Ga–Ga": 2.5, "Zn–Ga": 2.55, "Ga–Bi": 2.76}, "neighbours": {"Zn": "7 Ga at 2.55 to 2.77 Å and 1 Bi at 2.95 Å", "Ga1": "5 Ga (1 at 2.57, 2 at 2.66 and 2 at 2.76 Å) and 2 Zn at 2.77 Å", "Ga2": "1 Zn at 2.55 Å, 4 Ga (2 at 2.76 and 2 at 2.93 Å) and 3 Bi (1 at 2.76 and 2 at 3.50 Å) [1 more Zn at 3.41 Å]", "Ga3": "4 Ga at 2.50 to 2.93 Å, 2 Zn at 2.72 and 2.74 Å and 1 Bi at 2.88 Å", "Bi": "5 Ga (1 at 2.76, 2 at 2.88 and 2 at 3.50 Å) and 1 Zn at 2.95 Å"}, "shortest_distances_of_other_pairs_Å": {"Zn–Zn": 3.07}, "lowest_mixture_of_other_formulas": [{"formula": "Ga", "share_of_atoms": 0.5}, {"formula": "GaBi", "space_group": "F-43m", "share_of_atoms": 0.333, "formation_energy_eV_per_atom": -0.025, "structure_is_from": "the Materials Project"}, {"formula": "Zn", "share_of_atoms": 0.167}], "energy_above_that_mixture_meV_per_atom": 119}, "structure": {"cell": {"a": 16.099, "b": 6.093, "c": 6.377, "beta": 124.01}, "sites": [["Zn", "4i", 0.0672, 0, 0.7904], ["Ga", "4g", 0, 0.2888, 0], ["Ga", "4i", 0.1573, 0, 0.2707], ["Ga", "8j", 0.0838, 0.2952, 0.496], ["Bi", "4i", 0.2503, 0, 0.7886]], "relaxed_in": "r²SCAN", "before_relaxation": {"source": "a calculated one from the Alexandria database", "space_group": "C2/m", "cell": {"a": 15.512, "b": 6.671, "c": 5.228, "beta": 108.2}, "sites": [["Zn", "4i", 0.0253, 0, 0.7561], ["Ga", "4g", 0, 0.3154, 0], ["Ga", "4i", 0.1726, 0, 0.2178], ["Ga", "8j", 0.1137, 0.2901, 0.5746], ["Bi", "4i", 0.2837, 0, 0.8219]]}}, "notes_on_the_results": {"notes": ["DFT reaches this structure both by itself and after a learned potential has taken the relaxation's first steps. No distortion of lower symmetry was looked for, except any that an order of spins or orbitals brings, so the crystal may be unstable against one.", "The crystal's relaxation moved far from the starting structure.", "The strongest bonds, judged by their lengths, form layers, and the shortest contact between those is Ga–Bi at 3.50 Å.", "No moments survive from a start with parallel spins.", "Its electrons could fill whole bands, but these overlap the next by at least 1.47 eV."]}, "run_times": {"relaxation_and_ground_state": ["The learned potential PET-MAD, first guess at the structure, which DFT may not use (12 atoms): 10 s on 4 vCPUs (AMD EPYC).", "r²SCAN single point, 3 runs (12 atoms): from 21 s (147 k-points, light settings) to 29 s (48 k-points, spin-polarised) on 4 vCPUs (Intel Xeon), summing to 77 s.", "r²SCAN single point (12 atoms, 147 k-points, spin-polarised, light settings): 9 s on 16 vCPUs (AMD EPYC).", "r²SCAN relaxation, 5 runs (12 atoms): from 9 s (60 k-points, 9 steps) to 23 s (360 k-points, 8 steps) on 16 vCPUs (AMD EPYC), summing to 85 s.", "r²SCAN single point with band energies (12 atoms, 216 k-points, bands at 258 k-points): 13 s on 16 vCPUs (AMD EPYC).", "r²SCAN single point with density of states (12 atoms, 75 k-points, 600-point k-mesh for the density of states): 8 s on 16 vCPUs (AMD EPYC).", "r²SCAN+SOC single point with density of states (12 atoms, 75 k-points, 600-point k-mesh for the density of states): 27 s on 16 vCPUs (AMD EPYC).", "Together these used 44 vCPU-minutes."]}}